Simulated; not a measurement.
{"property": "capture of carriers at a defect's level", "host": "wurtzite AlN", "formula": "AlN", "space_group": "P6_3mc", "defect": "Ti on a site of Al next to Y on a site of Al", "symbol": "Ti_Al–Y_Al", "level": "(+1/0)", "series": ["Capture at the levels of Ti_Al–Y_Al in wurtzite AlN", "Capture at the (+1/0) level of Ti_Al in wurtzite AlN, alone and with a neighbouring defect", "Capture at the (+1/0) level of Y_Al in wurtzite AlN, alone and with a neighbouring defect"], "method": "Every value is calculated by DFT, and not measured, in our plane-wave PAW DFT code. Each is under its method's name: the screened hybrid HSE06; DD-r²SCAN, which is r²SCAN with a share of 1/ε∞ = 0.236 of unscreened exact exchange; the middle-range hybrid HISS; or plain r²SCAN, whose gap is too narrow. The cell has 160 sites, on r²SCAN's lattice, with one mean-value k-point and smooth cutoffs centred on 480 eV (HSE06 and HISS) and 510 eV (DD-r²SCAN and r²SCAN). Each charge's start came from a search of many sites, shapes and spins in r²SCAN and HSE06, on an earlier build. HSE06 relaxed those starts. To find two states that a downhill path joins, one charge's structure is then given the other charge and relaxed. Each method relaxed both states at those spins, and followed each along the line through the minima, with closed shells kept unpolarised. Lower electronic states were searched for at both minima's structures, and not at the other points. The points take a looser SCF tolerance than the default, which moved a test's energy by under 0.2 meV. Where the carrier leaves its orbital on the defect, the difference of the two curves is extended as a straight line. Levels have Kumagai and Oba's correction (Phys. Rev. B 89, 195205), and count from that method's own band edges. The ions beyond the cell are added, as a second vibration that a point charge displaces, to the relaxation energies, Huang–Rhys factors, light, barriers and cross-sections. Cross-sections follow Alkauskas, Yan and Van de Walle (Phys. Rev. B 90, 075202), on each method's anharmonic curves. All take HSE06's electron–phonon coupling with the bands within 26 meV of the edge, uncorrected for the cell's charge, and a point charge's Sommerfeld factor at HSE06's harmonic mean mass. That analysis is by our own code. There is no spin–orbit coupling, dispersion term, vibrational entropy or narrowing of the gap by vibrations.", "lab_check": {"result": "This kind missed most of the marks that were set before it was compared with measurements. Only its levels passed. The figures are HSE06's, mostly for Si, Ge and GaN, and no gate oxide or silicon nitride was checked.", "levels": "Passed in HSE06 and DD-r²SCAN, and missed in the other two. 55 of 57 were found, and missed by 0.13 eV on average (10% of the gap), and by up to 0.67. DD-r²SCAN's missed by 0.13, HISS's by 0.18 and r²SCAN's by 0.28. Differences within a host missed by 0.14 eV, which is 90% of their mean size, though those over 0.2 eV had the right sign in 93% of pairs. The only three in oxides (Ga₂O₃ and ZnO) were all about 0.4 eV too shallow (34 to 71% of their depth). HSE06's gaps of GaN and AlN are 8% too narrow, and the other hybrids' 5 to 16% too wide. Oxides' gaps may be further off.", "relaxation_energies": "Missed. 20 were too large by 0.17 eV on average (53% of the measured mean), as an offset and not a factor, and the other hybrids' were larger still. In GaN about 0.07 eV of that comes from how the measured ones are defined. Changes within a host were good to 28%, and those over 0.1 eV had the right sign in 96% of pairs. Ten phonon energies were 37% too low, largely as they leave out the ions beyond the cell.", "light": "Missed. All 16 energies were too low, by 0.45 eV on average (17%; DD-r²SCAN's missed by 12% and HISS's by 11%) and by up to 1.3 in ZnO, though changes over 0.2 eV within a host all had the right sign. Ten widths in GaN were within 11% on average, but their order was unreliable.", "cross_sections": "Missed badly. 30 of 44 got a value. The 16 that release under three times their relaxation energy were off by a median factor of 10, and by up to 10⁵. The other 14 were off by a median factor of about 6,000, and by up to 10¹⁰ or more, nearly all too low, as were all 7 at attractive centres.", "barriers": "Missed. The cross-sections' own had a value for only 11, which missed by 0.02 eV on average, or as much as their size. Of the 16 classical barriers on the curves, 8 were under 0.1 eV, and the rest were 0.12 to 2.3 eV. So a high barrier or a small cross-section here doesn't show that the real capture is slow."}, "known_error": "A random sample, of 69 levels of 25 defects, was repeated in HSE06 in a cell about twice as large, at one k-point. In gaps over 2 eV the levels moved by 0.3% of the gap on average, the relaxation energies by 1.5% of their mean and the barriers by 5% of theirs. In narrower gaps those were 1.3%, 7% and 27%, the last mostly in a few cases. Cross-sections typically moved under twofold, but at worst by over 10⁵ (in Ge). By the later, fuller set of those repeats, about one in nine distances between the minima, and one in seven Huang–Rhys factors, moved by 10% or more. Searching 26 crossings in all coordinates changed their barriers by about 20% of their mean, and lowered 5 by over 0.1 eV. In a small cell, VASP's HSE06 repeated 172 sums of the two relaxation energies to 0.3% of their mean in the wider gaps, and to 0.5% in the narrower. In one more it ended in another electronic state, and was 55% higher. A barrier that rests on an extended curve is rough. Searching 61 defects again, with three times the random moves, found a lower state at 7 of their 183 stable charges (4%).", "definitions": "Q is the mass-weighted distance along the straight line from the higher charge's minimum (x = 0) to the lower's (x = 1). A charge's relaxation energy is its energy at the other's structure above its own minimum. Its phonon energy is from the cell's curvature along Q about that minimum, and its Huang–Rhys factor counts the phonons in its relaxation. A barrier on the curves is the least classical energy at which the two states meet, with the carrier at its band's edge. Tunnelling or a crossing off the line can make a real activation energy far lower, and a repulsive centre's field adds to it. Marcus's is (released − λ)²/4λ, for the mean relaxation energy λ, where the two are within twofold. A capture is inverted if it releases more than the final charge's relaxation energy. Light's energies are vertical ones, between the level and that band's edge. They're given where they lie in the gap and both charges keep the carrier on the defect, and don't show that it glows. A width is at half height, for a Gaussian. It takes one vibration along the line for all those in the cell, and so is narrower than they would give wherever soft and stiff ones both take part. A cross-section is for direct capture by many phonons alone, into one final structure, and is the coefficient over √(3kT/m), with the density-of-states mass. It leaves out capture through excited or hydrogen-like states, other vibrations, Auger capture and light, so a real one can be far larger. The carrier is taken to be in its band, though many oxides trap holes by themselves. A host's atom between the sites, with an empty site beside it, has sometimes just swung aside by about 1 Å, with its bonds whole. A small v is a vacancy.", "band_gap_eV": {"HSE06": 5.59, "DD-r²SCAN": 6.65, "HISS": 6.62, "r²SCAN": 4.91}, "level_above_valence_band_eV": {"HSE06": 3.53, "DD-r²SCAN": 3.92, "HISS": 3.69, "r²SCAN": 3.18}, "distance_between_the_minima_u½Å": {"HSE06": 1.34, "DD-r²SCAN": 1.33, "HISS": 1.31, "r²SCAN": 1.37}, "longest_move_of_an_atom_Å": {"HSE06": 0.1, "DD-r²SCAN": 0.1, "HISS": 0.11, "r²SCAN": 0.1}, "part_of_each_relaxation_energy_from_ions_beyond_the_cell_eV": 0.2, "states": [{"charge": 1, "net_spin_μB": 0, "structure_in_HSE06": "One Ti lies on a 4-fold site of Al, with 4 N at 1.87 to 1.95 Å. Those two atoms are 3.17 Å apart.", "relaxation_energy_eV": {"HSE06": 0.87, "DD-r²SCAN": 0.92, "HISS": 0.98, "r²SCAN": 0.79}, "phonon_energy_meV": {"HSE06": 59, "DD-r²SCAN": 61, "HISS": 65, "r²SCAN": 53}, "Huang_Rhys_factor": {"HSE06": 13.0, "DD-r²SCAN": 14.0, "HISS": 14.0, "r²SCAN": 13.0}}, {"charge": 0, "net_spin_μB": 1, "structure_in_HSE06": "One Y lies on a 4-fold site of Al, with 5 N at 2.16 to 2.90 Å. One Ti lies on a 4-fold site of Al, with 4 N at 1.96 to 2.05 Å. Those two atoms are 3.14 Å apart.", "relaxation_energy_eV": {"HSE06": 0.86, "DD-r²SCAN": 0.92, "HISS": 0.97, "r²SCAN": 0.77}, "phonon_energy_meV": {"HSE06": 54, "DD-r²SCAN": 56, "HISS": 59, "r²SCAN": 49}, "Huang_Rhys_factor": {"HSE06": 14.0, "DD-r²SCAN": 15.0, "HISS": 15.0, "r²SCAN": 13.0}}], "electron_capture": {"reaction": "Ti_Al–Y_Al(+1) + e⁻ → Ti_Al–Y_Al(0)", "centre": "attractive", "energy_released_eV": {"HSE06": 2.06, "DD-r²SCAN": 2.73, "HISS": 2.93, "r²SCAN": 1.73}, "barrier_rests_on_an_extended_curve_in": "HSE06, DD-r²SCAN, HISS and r²SCAN", "Marcus's_barrier_eV": {"HSE06": 0.41, "DD-r²SCAN": 0.89, "HISS": 0.98, "r²SCAN": 0.29}, "emitted_light_eV": {"HSE06": 1.2, "DD-r²SCAN": 1.82, "HISS": 1.96, "r²SCAN": 0.95}, "its_width_at_0_K_eV": {"HSE06": 0.57, "DD-r²SCAN": 0.6, "HISS": 0.63, "r²SCAN": 0.53}, "absorbed_light_that_frees_the_carrier_eV": {"HSE06": 2.93, "DD-r²SCAN": 3.65, "HISS": 3.91, "r²SCAN": 2.52}, "doubts_on_the_cross_section": "With the coupling at Ti_Al–Y_Al(+1) instead, HSE06 gives 3.4e-19 cm². An attractive centre often captures much faster through its hydrogen-like states.", "direct_multiphonon_cross_section_at_300_K_cm²": {"HSE06": 3.8e-18, "DD-r²SCAN": 3.3e-21, "HISS": 1.3e-21, "r²SCAN": 3.1e-17}, "its_range_among_the_hybrids_in_decades": 3.5, "in_HSE06": {"coupling_eV_per_u½Å": 0.017, "coupling_taken_at": "Ti_Al–Y_Al(0)", "Sommerfeld_factor_at_300_K": 11.0, "coefficient_at_300_K_cm³_per_s": 8.1e-11, "cross_section_cm²": {"150 K": 4.3e-18, "450 K": 5.9e-18}, "its_activation_energy_near_300_K_eV": 0.01}}, "hole_capture": {"reaction": "Ti_Al–Y_Al(0) + h⁺ → Ti_Al–Y_Al(+1)", "centre": "neutral", "energy_released_eV": {"HSE06": 3.53, "DD-r²SCAN": 3.92, "HISS": 3.69, "r²SCAN": 3.18}, "barrier_on_the_curves_eV": {"DD-r²SCAN": "over 2.5"}, "Marcus's_barrier_eV": {"HSE06": 2.06, "DD-r²SCAN": 2.44, "HISS": 1.89, "r²SCAN": 1.84}, "emitted_light_eV": {"HSE06": 2.66, "DD-r²SCAN": 2.99, "HISS": 2.71, "r²SCAN": 2.39}, "its_width_at_0_K_eV": {"HSE06": 0.57, "DD-r²SCAN": 0.59, "HISS": 0.61, "r²SCAN": 0.53}, "absorbed_light_that_frees_the_carrier_eV": {"HSE06": 4.39, "DD-r²SCAN": 4.83, "HISS": 4.66, "r²SCAN": 3.95}, "doubts_on_the_cross_section": "In HSE06 the capture releases over three times its relaxation energy, where one vibration gives far too little, and other routes usually take over.", "direct_multiphonon_cross_section_at_300_K_cm²": {"HSE06": "under 1e-24", "DD-r²SCAN": "under 1e-24", "HISS": "under 1e-24", "r²SCAN": "under 1e-24"}, "in_HSE06": {"coupling_eV_per_u½Å": 0.014, "coupling_taken_at": "Ti_Al–Y_Al(+1)", "Sommerfeld_factor_at_300_K": 1.0}}, "agreement_between_methods": {"the_level_lies": {"in the gap's upper half": "HSE06, DD-r²SCAN, HISS and r²SCAN"}, "the_lower_barrier_on_the_curves_is": {"the electron's": "HSE06, DD-r²SCAN, HISS and r²SCAN"}, "the_electron's_capture_is": {"inverted": "HSE06, DD-r²SCAN, HISS and r²SCAN"}, "the_hole's_capture_is": {"inverted": "HSE06, DD-r²SCAN, HISS and r²SCAN"}, "range_of_λ_among_the_hybrids_as_percent_of_its_mean": 12}, "atoms_in_HSE06": {"orbital_that_takes_the_carrier": "By Löwdin's projections at x = 0.5 and one k-point, which can make like atoms differ, it has 76% on Ti1 (mostly d), and 1% on the half of the atoms that is furthest from the defect.", "bonds_and_near_distances_that_change_most_Å_from_+1_to_0": ["N1–Ti1 1.871 → 2.016", "N4–Ti1 1.946 → 2.054", "N8–Ti1 2.893 → 2.809", "Al1–N4 1.978 → 1.918", "N1–Al3 1.898 → 1.839", "Al2–N1 1.896 → 1.838"], "columns": "atom | place at x = 0, in Å from the defect's middle | move to x = 1, in Å | moments at x = 0 and 1, in μB | Bader charges likewise", "nearest_atoms": ["Y1 | -0.81 -0.47 1.28 | 0.02 0.01 -0.08 | 0.00 0.03 | 2.00 1.99", "Ti1 | 0.81 0.47 -1.28 | 0.01 0.01 -0.05 | 0.00 0.78 | 2.10 1.83", "N1 | 0.99 0.58 0.58 | 0.03 0.02 0.09 | 0.00 0.03 | -2.05 -2.18", "N2 | 2.36 -0.50 -1.79 | 0.05 -0.06 0.00 | 0.00 0.01 | -2.21 -2.30", "N3 | 0.75 2.30 -1.79 | -0.02 0.08 0.00 | 0.00 0.01 | -2.21 -2.30", "N4 | -0.84 -0.49 -1.67 | -0.08 -0.05 -0.03 | 0.00 0.03 | -2.23 -2.34", "N5 | -2.58 0.56 0.66 | -0.01 0.02 0.00 | 0.00 0.00 | -2.34 -2.35", "N6 | -0.82 -2.52 0.66 | 0.01 -0.03 -0.01 | 0.00 0.00 | -2.35 -2.36", "N7 | -0.81 -0.47 3.46 | 0.00 0.00 -0.05 | 0.00 0.00 | -2.36 -2.37", "N8 | 0.74 0.43 -4.17 | 0.00 0.00 0.04 | 0.00 0.00 | -2.48 -2.48", "Al1 | -0.83 -0.48 -3.65 | -0.02 -0.01 0.04 | 0.00 0.01 | 2.48 2.48", "Al2 | 2.39 -0.47 1.32 | -0.01 0.02 0.01 | 0.00 0.01 | 2.48 2.48", "Al3 | 0.79 2.31 1.32 | 0.01 -0.01 0.01 | 0.00 0.01 | 2.48 2.48"]}, "curves_in_HSE06": {"columns": "x | Q in u½Å | the cell's energy in eV above its own minimum, of Ti_Al–Y_Al(+1) | of Ti_Al–Y_Al(0). Brackets mark a point that the curve leaves out, as one charge's electrons are changing their state there or before it, and a dash one that wasn't obtained.", "points": ["-1.71 | -2.29 | 2.623 | –", "-1.29 | -1.73 | 1.419 | –", "-0.87 | -1.17 | 0.618 | (2.380)", "-0.44 | -0.59 | 0.153 | 1.407", "0.00 | 0.00 | 0.000 | 0.658", "0.25 | 0.33 | 0.045 | 0.364", "0.50 | 0.67 | 0.176 | 0.159", "0.75 | 1.00 | 0.386 | 0.039", "1.00 | 1.34 | 0.671 | 0.000", "1.47 | 1.96 | 1.389 | 0.133", "2.00 | 2.68 | 2.465 | 0.588", "2.57 | 3.43 | 3.861 | 1.387", "3.18 | 4.25 | 5.631 | 2.587"]}, "host_crystal": {"primitive_cell_Å": ["3.1071 0.0000 0.0000", "-1.5536 2.6908 0.0000", "0.0000 0.0000 4.9789"], "supercell_matrix": [[-4, 0, 0], [1, -2, 2], [2, 5, 0]], "nearest_image_Å": 12.4, "means_over_directions_in_r²SCAN": {"optical_permittivity": 4.24, "static_permittivity": 8.23, "mean_longitudinal_optical_phonon_meV": 113}, "masses_of_one_band_and_valley_in_HSE06": {"electron": {"density_of_states": 0.3, "harmonic_mean": 0.3}, "hole": {"density_of_states": 1.6, "harmonic_mean": 0.64}}}, "run_times": ["HSE06 relaxation and search for lower electronic states in our DFT code, 3 runs (160 atoms): 16 to 24 s each on one H100.", "HSE06 in our DFT code: both charges' relaxations, the points of both curves, and the searches for lower electronic states (160 atoms): 141 s on one H100.", "HSE06 relaxation of the perfect supercell, and band edges in the primitive cell, in our DFT code (160 atoms): 16 s on one H200.", "HSE06 electron–phonon couplings with the band edges in our DFT code (160 atoms): 91 s on one H100.", "DD-r²SCAN in our DFT code: both charges' relaxations, the points of both curves, and the searches for lower electronic states (160 atoms): 172 s on one H100.", "DD-r²SCAN relaxation of the perfect supercell, and band edges in the primitive cell, in our DFT code (160 atoms): 17 s on one H200.", "HISS in our DFT code: both charges' relaxations, the points of both curves, and the searches for lower electronic states (160 atoms): 208 s on one H100.", "HISS relaxation of the perfect supercell, and band edges in the primitive cell, in our DFT code (160 atoms): 34 s on one H200.", "r²SCAN in our DFT code: both charges' relaxations, the points of both curves, and the searches for lower electronic states (160 atoms): 420 s on 32 vCPUs (Intel Xeon 6975P-C).", "r²SCAN relaxation of the perfect supercell, and band edges in the primitive cell, in our DFT code (160 atoms): 12 s on one H200."]}